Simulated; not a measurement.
{"formula": "PdCr2Se4", "space_group": "Fd-3m", "property": "optical response and colour of a metal", "method": {"name": "r²SCAN", "program": "dft", "known_error": "In our tests on 21 metals, its reflectance near 633 nm missed the measured one by 4 percentage points in the median, but by 19 to 28 in copper, TiN and AuAl₂, and in an earlier test by 38 in VN."}, "notes": ["The spectrum is that of independent particles, without local fields or spin–orbit coupling. The free electrons' damping isn't calculated, but taken as 0.1 eV. The transitions between bands are smeared by 0.1 eV, and their lifetimes, which would smooth peaks and dips, are left out.", "A reflectance is a flat surface's at normal incidence, and the colour is that of its mirror reflection in daylight. They and ε are means over polarisations. The film is free-standing and has that mean ε, and the sunlight is AM1.5G. The sphere is far smaller than the wavelength, and a value for a range is a mean over photon energy.", "These are the figures of the magnetic order that is given, and can change much with that order. The plasma energy and colour can be far off if the moments are false.", "The lowest plasmon is taken as the first energy at which ε₁ rises through zero with an ε₂ under 2, or under 5 if that zero is sharp. The strongest peak of energy loss can lie far higher. Over 8 eV ε₁ often grazes zero, so the plasmon can be many eV wide, and another zero could have counted. Its energy hasn't been tested against measurement.", "The remaining notes are on the crystal's structure and ground state.", "Without a U, r²SCAN can turn an insulating sulfide or selenide with moments into a metal, as r²SCAN did GaV₄S₈ in our tests, though most such metals had no gap in HSE06 either.", "r²SCAN can give a metal moments that are too large, or that the real one lacks, and can choose the wrong order."], "structure": {"origin_choice": 2, "cell": {"a": 10.507}, "sites": [["Pd", "8a", 0.125, 0.125, 0.125], ["Cr", "16d", 0.5, 0.5, 0.5], ["Se", "32e", 0.2606, 0.2606, 0.2606]], "relaxed_in": "r²SCAN", "starting_structure": "a calculated one from the Alexandria database"}, "values": {"unscreened_plasma_energy_of_free_electrons_eV": 2.73, "lowest_plasmon_eV": 18.92, "interband_onset_eV": null, "reflectance_percent": {"450 nm": 34, "550 nm": 35, "633 nm": 31, "650 nm": 30}, "permittivity_at_633_nm": {"ε1": 7.1, "ε2": 7.3}, "interband_ε2": {"0.5 eV": 49, "0.75 eV": 21, "1 eV": 8.3, "1.25 eV": 7.1, "1.5 eV": 5.8, "2 eV": 7.5, "3 eV": 11, "5 eV": 5.2}, "colour_CIELAB": {"L*": 65, "a*": -4, "b*": -1, "C*": 4}, "sunlight_absorbed_by_an_opaque_piece_percent": 59, "daylight_through_a_10_nm_film_percent": 43, "absorption_of_a_small_sphere_in_water_um2_per_um3": {"400 to 700 nm": 13, "700 to 1350 nm": 13}, "mean_interband_ε2_from_800_to_2500_nm": 15}, "ground_state": {"method": "r²SCAN", "program": "dft", "energy_above_hull_meV_per_atom": 72, "magnetic_order": "ferrimagnetic"}, "notes_on_the_results": {"notes": ["The mean ε₁ first rises through zero at 1.35 eV, but with an ε₂ of 7.1 that is too damped to count as a plasmon. The lowest zero that is sharp, or has little loss, is the plasmon at 18.92 eV.", "Up to 8 eV, the mean ε₂ of the transitions between bands has a local peak of 12 at 3.2 eV. It is already over 1 at 0.3 eV, the lowest energy that is looked at, so no onset is given. A clear window, in which it stays under 1 just above the plasmon, is looked for only where the plasmon lies under 5 eV.", "Between 0.5 and 5 eV, a small sphere of it in water absorbs with its most prominent peak at 4.44 eV, where its cross-section for each volume is 73 μm² per μm³ and ε is −0.85 + 5.2i. The sphere's plasmon needs ε₁ near −3.5 and a small ε₂."]}, "run_times": {"this_property": ["r²SCAN single point with independent-particle optics (14 atoms, 7×7×7 k-mesh, 229 bands, k·p interpolation between the k-points, spin-polarised): 50 s on 16 vCPUs (AMD EPYC)."]}}